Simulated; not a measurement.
{"formula": "LaIr", "space_group": "Cmcm", "property": "relaxed structure and formation energy", "method": {"name": "r²SCAN", "program": "our DFT code", "known_error": "On alloys and other crystals with few anions or none in our tests, it missed measured formation enthalpies by 0.05 eV per atom and volumes by 1.5% on average. Its competing phases and elements may have used any of our builds. Put on one zero, their energies agreed within 0.13 meV per atom in nine of ten, but about one magnetic run in fifty ended in another state."}, "notes": ["A learned potential took the relaxation's first steps, and DFT finished it. No distortion of lower symmetry was looked for, except any that an order of spins or orbitals brings, so the crystal may be unstable against one.", "The values with spin–orbit coupling rest on a further run, with no atom moved. All the others leave it out. In our tests on six compounds, our DFT code and VASP differed by 0.01 eV per atom on average in the coupling's effect on the formation energy.", "The hull is built from a list of measured and predicted phases of these elements, in the same method. Most of those were relaxed by a learned potential and then loosely by DFT, which in a few left the potential's cell as it was.", "In our tests the cohesive energies of 22 transition metals missed by 0.4 eV per atom on average, and a compound carries its elements' errors in proportion.", "The states at the Fermi level are averaged over about 0.1 eV.", "The formation energy is relative to double hcp La and fcc Ir."], "values": {"formation_energy_eV_per_atom": -0.739, "energy_above_hull_meV_per_atom": 61, "cohesive_energy_eV_per_atom": 6.27, "band_gap_eV": 0.0, "states_at_fermi_level_per_eV_per_atom": 0.2, "unenhanced_sommerfeld_coefficient_mJ_per_K2_per_mol_of_atoms": 0.48, "density_g_per_cm3": 11.46, "volume_Å3_per_atom": 23.99, "magnetic_order": "none", "formation_energy_with_spin_orbit_eV_per_atom": -0.705, "band_gap_with_spin_orbit_eV": 0.0, "states_at_fermi_level_with_spin_orbit_per_eV_per_atom": 0.24, "dimensions_of_bonding": 3, "is_polar": false, "nearest_neighbours_Å": {"Ir–Ir": 2.79, "La–Ir": 2.99}, "neighbours": {"La": "7 Ir (4 at 2.99, 1 at 3.12 and 2 at 3.24 Å) and 6 La (4 at 3.80 and 2 at 3.83 Å)", "Ir": "2 Ir at 2.79 Å and 7 La (4 at 2.99, 1 at 3.12 and 2 at 3.24 Å)"}, "lowest_mixture_of_other_formulas": [{"formula": "La4Ir3", "space_group": "I-43d", "share_of_atoms": 0.7, "formation_energy_eV_per_atom": -0.76, "structure_is_by_analogy": true}, {"formula": "LaIr2", "space_group": "Fd-3m", "share_of_atoms": 0.3, "formation_energy_eV_per_atom": -0.781, "structure_is_from": "the Materials Project"}], "energy_above_that_mixture_meV_per_atom": 28}, "structure": {"cell": {"a": 4.064, "b": 11.296, "c": 4.182}, "sites": [["La", "4c", 0, 0.1419, 0.25], ["Ir", "4c", 0, 0.418, 0.25]], "relaxed_in": "r²SCAN", "before_relaxation": {"source": "a calculated one from the Alexandria database", "space_group": "Cmcm", "cell": {"a": 4.058, "b": 11.214, "c": 4.249}, "sites": [["La", "4c", 0, 0.1422, 0.25], ["Ir", "4c", 0, 0.418, 0.25]]}}, "notes_on_the_results": {"notes": ["The crystal lies 61 meV per atom above another structure of this formula, one from Alexandria in space group P6_3/mmc. That structure has a formation energy of −0.800 eV per atom and 25.1 Å³ per atom, and is listed with 4 atoms in its primitive cell. On its own mesh of k-points, that structure's gap is zero in r²SCAN.", "The relaxed crystal is itself among the listed phases, one built by analogy with a form of LaRh.", "No lower state came from starting with parallel spins.", "It has no gap, as the valence and conduction bands overlap, by at least 0.30 eV.", "With spin–orbit coupling it has no gap, as the valence and conduction bands overlap by at least 0.29 eV. Without it there is none, as they overlap by at least 0.30 eV. The two overlaps come from different k-points, so a change in them needn't all be the coupling's."]}, "run_times": {"relaxation_and_ground_state": ["The learned potential PET-MAD, first guess at the structure, which DFT may not use (4 atoms): 13 s on 4 vCPUs (AMD EPYC).", "Our DFT code, r²SCAN single point, 4 runs (4 atoms): from 4 s (420 k-points, light settings) to 9 s (120 k-points, spin-polarised) on 4 vCPUs, summing to 23 s.", "Our DFT code, r²SCAN relaxation (4 atoms, 400 k-points, 7 steps): 10 s on 4 vCPUs (AMD EPYC).", "Our DFT code, r²SCAN relaxation (4 atoms, 2,160 k-points, 6 steps): 43 s on 16 vCPUs (Intel Xeon).", "Our DFT code, r²SCAN single point with band energies, 3 runs (4 atoms, 480 k-points): from 6 s (bands at 56 k-points) to 26 s (bands at 358 k-points) on 4 vCPUs, summing to 43 s.", "Our DFT code, r²SCAN single point with band energies (4 atoms, 480 k-points, bands at 1,214 k-points): 10 s on 16 vCPUs (Intel Xeon).", "Our DFT code, r²SCAN single point with density of states (4 atoms, 1,500 k-points): 27 s on 4 vCPUs (Intel Xeon).", "Our DFT code, r²SCAN+SOC single point with density of states (4 atoms, 1,500 k-points): 29 s on 16 vCPUs (Intel Xeon).", "Our DFT code, r²SCAN+SOC single point with band energies (4 atoms, 1,500 k-points, bands at 14 k-points): 13 s on 16 vCPUs (AMD EPYC).", "Together these used 33 vCPU-minutes."]}}